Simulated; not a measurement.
{"formula": "Bi2MoO6", "space_group": "Cmce", "property": "Seebeck coefficient against doping and temperature", "of": {"carriers": "holes"}, "method": {"name": "Boltzmann equation at a constant relaxation time, on HSE06's bands with spin–orbit coupling, as our own script fitted them to its levels and r²SCAN's", "program": "The DFT code and BoltzTraP2 26.3.1", "known_error": "In our tests on 16 doped crystals with gaps under 1 eV in r²SCAN, it missed 66 measured coefficients by 20 μV/K in the median, and nine in ten by under 70."}, "notes": ["BoltzTraP2 interpolated the bands from 427 k-points that symmetry leaves distinct, and misses further points near the edges by about 2 meV.", "Each mass is that of one parabolic band with as many holes and the same conductivity or Seebeck coefficient. Those are of the holes alone, and count the undoped crystal's own among them.", "The values without an axis are for grains of all orientations side by side.", "While one sign of carrier conducts, the coefficient depends on how the relaxation time changes with energy, and not on its length. The second set of values has scattering in proportion to the density of states, which in doped crystals missed measurements by more, nearly always falling short, and sometimes had the wrong sign.", "Doping only moves the Fermi level in the static crystal's bands, which is crude at 10²¹ per cm³. Phonon drag and polarons are left out, and whether the crystal can be so doped or so heated isn't calculated.", "The remaining notes are on the crystal's structure and ground state.", "A real form can lie above another if it is made at high pressure or temperature. DFT can also misrank two forms, as r²SCAN puts rutile above anatase, and hcp Co above bcc."], "caution": "Some of these results are doubtful; see the notes after them.", "structure": {"cell": {"a": 5.374, "b": 16.632, "c": 5.387}, "sites": [["Bi", "8f", 0, 0.1726, 0.4769], ["Mo", "4a", 0, 0, 0], ["O", "8e", 0.25, 0.2499, 0.25], ["O", "8e", 0.25, 0.4813, 0.25], ["O", "8f", 0, 0.1099, 0.0766]], "relaxed_in": "r²SCAN", "starting_structure": "a calculated one from the Materials Project"}, "values": {"net_doping_per_cm3": [1e+18, 1e+19, 1e+20, 1e+21], "seebeck_coefficient_microvolt_per_K": {"300 K": [740, 542, 346, 158], "600 K": [804, 608, 409, 212], "900 K": [-64, 604, 440, 241]}, "seebeck_coefficient_with_scattering_by_density_of_states_microvolt_per_K": {"300 K": [677, 479, 287, 132], "600 K": [722, 582, 385, 196], "900 K": [-630, 13, 415, 230]}, "seebeck_coefficient_by_axis_microvolt_per_K": {"a": {"300 K": [759, 561, 365, 177], "600 K": [820, 625, 427, 228], "900 K": [-191, 603, 454, 255]}, "b": {"300 K": [723, 525, 328, 139], "600 K": [780, 581, 383, 184], "900 K": [780, 605, 407, 206]}, "c": {"300 K": [746, 547, 350, 163], "600 K": [813, 617, 419, 223], "900 K": [-172, 605, 453, 255]}}, "conductivity_over_relaxation_time_1e18_per_ohm_m_s": {"300 K": [0.014, 0.14, 1.4, 14], "600 K": [0.013, 0.13, 1.2, 12], "900 K": [0.034, 0.11, 1.1, 11]}, "conductivity_over_relaxation_time_by_axis_1e18_per_ohm_m_s": {"a": {"300 K": [0.013, 0.13, 1.3, 13], "600 K": [0.013, 0.13, 1.3, 13], "900 K": [0.05, 0.13, 1.3, 12]}, "b": {"300 K": [0.018, 0.18, 1.8, 16], "600 K": [0.013, 0.13, 1.3, 12], "900 K": [0.013, 0.1, 0.99, 9.2]}, "c": {"300 K": [0.012, 0.12, 1.2, 12], "600 K": [0.011, 0.11, 1.1, 11], "900 K": [0.04, 0.11, 1.1, 10]}}, "undoped_seebeck_coefficient_microvolt_per_K": {"600 K": -611, "900 K": -415}, "undoped_seebeck_coefficient_with_scattering_by_density_of_states_microvolt_per_K": {"600 K": -879, "900 K": -588}, "undoped_seebeck_coefficient_by_axis_microvolt_per_K": {"a": {"600 K": -707, "900 K": -468}, "b": {"600 K": 1130, "900 K": 836}, "c": {"600 K": -692, "900 K": -462}}, "undoped_conductivity_over_relaxation_time_1e18_per_ohm_m_s": {"600 K": 0.0012, "900 K": 0.051}, "undoped_conductivity_over_relaxation_time_by_axis_1e18_per_ohm_m_s": {"a": {"600 K": 0.0018, "900 K": 0.081}, "b": {"600 K": 0.00017, "900 K": 0.0059}, "c": {"600 K": 0.0015, "900 K": 0.065}}, "undoped_carriers_of_each_sign_per_cm3": {"600 K": 1.3e+16, "900 K": 5.8e+17}, "fermi_level_below_the_valence_band_top_eV": {"300 K": [-0.15, -0.09, -0.03, 0.04], "600 K": [-0.37, -0.25, -0.13, 0.0], "900 K": [-0.58, -0.42, -0.24, -0.05]}, "conductivity_mass_in_electron_masses": {"300 K": [2.0, 2.0, 2.0, 2.1], "600 K": [2.3, 2.3, 2.3, 2.3], "900 K": [2.6, 2.6, 2.6, 2.6]}, "seebeck_mass_in_electron_masses": {"300 K": [6.8, 6.8, 6.8, 6.6], "600 K": [5.6, 5.6, 5.6, 5.3], "900 K": [4.8, 4.8, 4.7, 4.5]}, "highest_power_factor_over_relaxation_time_1e10_W_per_m_K2_s": {"300 K": 34, "600 K": 54, "900 K": 62}, "doping_at_that_power_factor_per_cm3": {"300 K": 9e+20, "600 K": 1e+21, "900 K": 1e+21}, "seebeck_coefficient_at_that_power_factor_microvolt_per_K": {"300 K": 164, "600 K": 212, "900 K": 241}, "gap_of_these_bands_eV": 1.02}, "ground_state": {"method": "r²SCAN", "program": "dft", "energy_above_hull_meV_per_atom": 59, "magnetic_order": "none"}, "notes_on_the_results": {"notes": ["The bands are r²SCAN's, corrected by a fit to HSE06's own levels at 62 k-points. Near the edges the fit misses a point that is left out of it by about 19 meV, on average.", "The bands have a gap of 1.02 eV, against a gap of 0.48 eV in r²SCAN with spin–orbit coupling.", "Within 0.3 eV of their top, the valence bands have maxima at a point near k = (0.28, 1, 0.19) (4 valleys), at a point near k = (0.42, 1, 0.5) (2 valleys, shared by 2 bands, 0.03 eV lower) and at the zone-boundary point k = (0, 1, 0) (one valley, 0.20 eV lower). Here k is in the reciprocal axes of the conventional cell. Near the valence band's top the fit misses one of HSE06's own levels by 59 meV, so a valley there may be only the fit's, and the holes' masses and coefficients may be well off. Valleys with a barrier of under 15 meV between them count as one.", "The undoped crystal's own electrons and holes change the coefficient by 10 μV/K or more up to 10¹⁹ per cm³ at 900 K, and the second set's often at heavier doping and lower temperature too. Those values, of which some even have their sign reversed, hang on the gap, and on giving electrons and holes the same relaxation time.", "The undoped values hang on the gap, and the coefficient above all on the assumption that electrons and holes have the same relaxation time. At 600 K they hold only for a perfect crystal, since a real one's defects can outnumber so few carriers. At 600 K the coefficient can be tens of μV/K off, since the sums count no state over 18 kT from the Fermi level. At 300 K the gap is too wide for the sums to give them.", "The highest power factor is sought among the dopings of 10¹⁷ to 10²¹ per cm³ that give the coefficient the carriers' own sign, and leave the Fermi level within 0.5 eV of the gap. At 600 and 900 K it is still rising at one of those limits.", "The remaining notes are on the crystal's structure and ground state.", "The crystal lies 59 meV per atom above another structure of this formula, a measured one (COD 9011351) in space group Pca2_1.", "In r²SCAN, a gap as narrow as this crystal's is often half the real one, or less."]}, "run_times": {"this_property": ["r²SCAN+SOC single point with band energies, 9 runs (18 atoms, 72 k-points): from 15 s (bands at 8 k-points) to 40 s (bands at 42 k-points) on 16 vCPUs (AMD EPYC), summing to 4.6 min.", "Gaussian-process model of a hybrid's correction to the bands, 5 runs: 2 to 5 s each on 4 vCPUs (AMD EPYC), summing to 17 s.", "HSE06+SOC single point with band energies, 8 runs (18 atoms, 3×3×3 k-mesh, light settings): from 81 s to 2.5 min (both of those: bands at 6 k-points) on 32 vCPUs (AMD EPYC), summing to 13 min.", "BoltzTraP2, band interpolation and Boltzmann transport (18 atoms, 12 bands, 427 irreducible k-points): 5 s on 4 vCPUs (AMD EPYC).", "BoltzTraP2, band interpolation and search for valleys (18 atoms, 12 bands, 427 irreducible k-points): 4 s on 4 vCPUs (AMD EPYC).", "Together these used 8.3 vCPU-hours."]}}